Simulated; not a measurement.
{"formula": "CaYMn4Ge4", "space_group": "P4/mmm", "property": "orbital make-up of the electronic states", "method": {"name": "r²SCAN, with Löwdin's projections of the states", "program": "our DFT code", "known_error": "In our tests on 61 crystals, our DFT code and VASP agreed within 0.05 eV on a centre and 1 point on a share nine times in ten, but another choice of orbitals often changes a share by 10 to 60% of itself, and typically moves a centre by 0.1 eV, or by 0.3 for an early metal's d and 0.7 for a metal's p."}, "notes": ["Our DFT code projects the states on free atoms' orbitals, made orthogonal by Löwdin's method, and our own script averages over energy, so counts and shares are approximate.", "A shell's centre is the mean energy of the middle 80% of its filled states, over all its element's atoms, and its marks are the means around their 10% and 90% points. Its count includes its share of the bonds, so a formally empty shell has one too.", "Energies are from the Fermi level, and states are counted down to −12 eV, or −17 for Y 4d, Ge 4s and Ge 4p. A shell may have gaps between its marks, so its centre is a mean and needn't be a level. Weight in a distant band can pull a mark far out, and the centre too.", "Densities of states are of both spins, and are converged to about 5%, except beside narrow peaks and in dips. Those at the Fermi level are averaged over about 0.1 eV, so beside a steep edge they take in its tail.", "The rest of the states lies in shells that aren't named, such as most elements' outer s, or in no orbital, as between the atoms. Most metals' empty p shells aren't projected on, so their neighbours' counts and shares take in part of that weight.", "The empty d shell of Ca is projected on for the shares, and not for the counts.", "The d shells of Ca and Y are wide enough to take in part of the neighbours' states, so their weight in the filled states and at the Fermi level can be too high.", "The remaining notes are on the crystal's structure and ground state.", "r²SCAN can give a metal moments that are too large, or that the real one lacks, and can choose the wrong order.", "r²SCAN's large moments on Mn made several metals' volumes over 5% too large in our tests."], "values": {"filled_shells": {"Y 4d": {"electrons_per_atom": 2.1, "centre_eV": -2.82, "lower_mark_eV": -8.1, "upper_mark_eV": -0.6}, "Mn 3d": {"electrons_per_atom": 5.6, "centre_eV": -3.14, "lower_mark_eV": -4.4, "upper_mark_eV": -1.1}, "Ge 4s": {"electrons_per_atom": 1.5, "centre_eV": -9.2, "lower_mark_eV": -10.9, "upper_mark_eV": -4.6}, "Ge 4p": {"electrons_per_atom": 3.5, "centre_eV": -3.17, "lower_mark_eV": -5.9, "upper_mark_eV": -1.1}}, "states_at_the_fermi_level_per_eV_per_atom": 0.28, "mean_states_per_eV_per_atom_in_ranges_from_the_fermi_level": {"−1.5 to 0 eV": 0.45, "−0.3 to 0 eV": 0.3, "0 to 0.3 eV": 0.39, "0 to 1.5 eV": 0.67}, "shares_at_the_fermi_level_percent": {"Mn 3d": 54, "Ge 4p": 21, "Y 4d": 11, "Ca 3d": 4, "Ge 4s": 2, "the rest": 9}, "states_at_the_fermi_level_per_eV_per_atom_of_its_element": {"Ca 3d": 0.1, "Y 4d": 0.31, "Mn 3d": 0.38, "Ge 4s": 0.013, "Ge 4p": 0.15}}, "structure": {"cell": {"a": 4.118, "c": 10.899}, "sites": [["Ca", "1a", 0, 0, 0], ["Y", "1d", 0.5, 0.5, 0.5], ["Mn", "4i", 0, 0.5, 0.2553], ["Ge", "2g", 0, 0, 0.3864], ["Ge", "2h", 0.5, 0.5, 0.1207]], "relaxed_in": "r²SCAN", "starting_structure": "a calculated one, made by putting other elements into a structure from the Materials Project or the Crystallography Open Database and relaxing it with the learned potential PET-OMat"}, "ground_state": {"method": "r²SCAN", "program": "our DFT code", "energy_above_hull_meV_per_atom": 1, "magnetic_order": "antiferromagnetic"}, "notes_on_the_results": {"notes": ["Within 1.5 eV of the Fermi level the density of states, per eV and atom and averaged over about 0.1 eV, is highest (1.33) at the upper end of that range. Within 1.5 eV of the Fermi level it is lowest (0.25) at −0.05 eV."]}, "run_times": {"this_property": ["Our DFT code, r²SCAN single point with density of states, 2 runs (20 atoms, 243 k-points, 768-point k-mesh for the density of states, spin-polarised): 54 to 56 s each on 16 vCPUs (AMD EPYC).", "Of these, the runs added for the analysis of the shells (methods run: r²SCAN) used 15 vCPU-minutes.", "Of these, the runs added for the analysis of the Fermi level (methods run: r²SCAN) used 14 vCPU-minutes.", "A calculation may also rest on runs that weren't added for it."]}}